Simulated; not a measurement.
{"formula": "Ba3Pb2MgO6", "space_group": "P-3m1", "property": "refractive index and optical absorption", "method": {"name": "r²SCAN by independent particles, moved to HSE06's gap, without excitons, local fields, phonons or spin–orbit coupling", "program": "dft", "known_error": "In our tests on 54 crystals with direct gaps over 1.2 eV, it missed the refractive index measured below the gap by 3% on average, while Abbe numbers were about a quarter too high, and absorption near the edge was often only half the measured."}, "notes": ["If p, d or f levels of Pb form a band edge, spin–orbit coupling mixes them, which can brighten a weak or forbidden transition, though not one that parity forbids, and can shrink the spread between polarisations.", "The onsets share the error of HSE06's gap. In our tests on 150 semiconductors to which it gave 1 to 4 eV, HSE06 missed the measured gap by 0.3 eV on average, and was up to about 1 eV too narrow in ionic ones.", "The remaining notes are on the crystal's structure and ground state.", "The gap in r²SCAN is typically 20 to 30% too narrow, by our tests."], "caution": "Some of these results are doubtful; see the notes after them.", "values": {"refractive_index_at_long_wavelengths": 2.16, "electronic_permittivity": 4.65, "refractive_index_at_589_nm": 2.26, "refractive_index_at_589_nm_by_polarisation": {"across c": 2.27, "along c": 2.25}, "birefringence_at_long_wavelengths": 0.005, "birefringence_at_589_nm": 0.022, "abbe_number": 14, "onset_of_direct_absorption_at_1_per_μm_eV": 3.31, "onset_above_band_gap_eV": 0.43, "onset_of_direct_absorption_at_10_per_μm_eV": 3.52, "direct_absorption_at_589_nm_per_μm": 0, "efficiency_of_an_ideal_solar_cell_0.5_μm_thick_by_direct_absorption_percent": 1.9}, "structure": {"cell": {"a": 6.021, "c": 6.961}, "sites": [["Ba", "1a", 0, 0, 0], ["Ba", "2d", "1/3", "2/3", 0.3826], ["Pb", "2d", "1/3", "2/3", 0.8596], ["Mg", "1b", 0, 0, 0.5], ["O", "6i", 0.1642, 0.8358, 0.6852]], "relaxed_in": "r²SCAN", "starting_structure": "a calculated one from the Alexandria database"}, "ground_state": {"method": "r²SCAN", "program": "dft", "energy_above_hull_meV_per_atom": 57, "magnetic_order": "none"}, "notes_on_the_results": {"notes": ["Every transition is moved up by 0.65 eV, which makes the least direct gap 3.26 eV, as in HSE06. The band gap in HSE06 is 2.89 eV, and without phonons nothing is absorbed between the two.", "The transition across r²SCAN's least direct gap, at A, is forbidden or nearly so: its Kane energy 2|p|²/m is under 0.01 eV. The first transition at that point whose mean Kane energy is 1 eV or more lies 1.75 eV higher.", "Some polarisation reaches 1 per μm at 3.29 eV, and at 3.47 eV all of them do, a spread of 0.18 eV. By axis, it is first reached at 3.29 eV across c and 3.47 eV along c.", "Up to 10 eV, the mean ε₂, smoothed by 0.1 eV, has peaks of 3.4 at 3.8 eV, 6.0 at 5.6 eV and 3.9 at 8.4 eV.", "Sunlight (AM1.5G) offers 2.5 mA/cm² above the band gap of 2.89 eV, of which a film 500 nm thick on a mirror, with no reflection at its front, absorbs 0.8 by direct transitions. With only the radiative loss of a perfect absorber with that gap, a film's efficiency would be 1.9%. With so indirect a gap a real film also absorbs with a phonon's help, as silicon does, and could be far more efficient.", "Spin–orbit coupling, which is left out, narrows the least direct gap by 0.15 eV, and may move the onsets by as much."]}, "run_times": {"this_property": ["HSE06 single point with band energies (12 atoms, 4×4×4 k-mesh, bands at 2 k-points): 53 s on 16 vCPUs (Intel Xeon).", "r²SCAN single point with independent-particle optics (12 atoms, 100 k-points, 111 bands, k·p interpolation between the k-points): 81 s on 4 vCPUs (Intel Xeon).", "r²SCAN single point with independent-particle optics (12 atoms, 100 k-points, 1 k-point for the optics, 37 empty bands): 22 s on 4 vCPUs (Intel Xeon).", "Together these used 21 vCPU-minutes."]}}